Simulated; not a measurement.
{"formula": "Tl2Ni3F8", "space_group": "C2/m", "property": "band gap", "method": {"name": "HSE06, without phonons or spin–orbit coupling, but for the values that name the coupling", "program": "dft", "known_error": "In our tests on 44 magnetic insulators of 3d metals, HSE06 missed the measured gap, mostly an edge of absorption, by 0.7 eV on average, and was usually too wide."}, "notes": ["The least direct gap is taken within one spin.", "HSE06's band edges were sought on its k-mesh, at points where the ground state's bands lie at or near their edges, and where its own levels pointed to a narrower gap. So a place that symmetry doesn't fix is usually taken from those bands, and is only rough.", "Excitations within a partly filled d shell can absorb light far below this gap.", "That is with the moments along c, and is only an estimate, since a magnet's band edges may be other states in the two methods.", "Coordinates of k are in the reciprocal axes of the conventional cell.", "The remaining notes are on the crystal's structure and ground state.", "r²SCAN+U can choose the wrong magnetic order, or give one to a crystal that really has none."], "caution": "The crystal's structure or ground state is in some doubt; see the notes after the results.", "values": {"band_gap_eV": 4.71, "gap_type": "indirect", "valence_top_at": "zone-boundary point k = (1, 0, −0.5)", "conduction_bottom_at": "near k = (0.14, 0.37, 0.47)", "least_direct_gap_eV": 4.97, "least_direct_gap_at": "near k = (0.87, 0.41, −0.52)", "band_gap_with_spin_orbit_eV": 4.59, "sizes_of_the_largest_moments_within_atomic_spheres_μB": {"Ni": 1.75}}, "structure": {"cell": {"a": 13.456, "b": 6.144, "c": 5.298, "beta": 108.39}, "sites": [["Tl", "4i", 0.2879, 0, 0.83], ["Ni", "2a", 0, 0, 0], ["Ni", "4h", 0, 0.2541, 0.5], ["F", "4i", 0.0815, 0, 0.3988], ["F", "4i", 0.4102, 0, 0.548], ["F", "8j", 0.0823, 0.2269, 0.8843]], "relaxed_in": "r²SCAN+U (U = 2.4 eV on Ni)", "starting_structure": "a calculated one from the Alexandria database"}, "ground_state": {"method": "r²SCAN+U", "program": "dft", "energy_above_hull_meV_per_atom": 33, "band_gap_eV": 3.94, "band_gap_with_spin_orbit_eV": 3.82, "magnetic_order": "ferromagnetic", "kind_of_order_is_decided_in_this_method": false}, "notes_on_the_results": {"notes": ["Both edges belong to the minority spin.", "The gap with spin–orbit coupling is HSE06's, less the 0.12 eV that the coupling takes from the gap in r²SCAN+U on this structure.", "The remaining notes are on the crystal's structure and ground state.", "The magnetic order is undecided, since the lowest states are too close to rank with confidence.", "The gap depends on the order: in r²SCAN+U and on the same k-points, another state, with opposed spins and no net moment, has a gap that is 0.17 eV wider."]}, "run_times": {"this_property": ["HSE06 single point with band energies (13 atoms, 30 k-points, bands at 7 k-points, spin-polarised): 30 s on 16 vCPUs (AMD EPYC)."]}}